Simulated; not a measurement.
{"formula": "Zr3Ti4", "space_group": "P6_3/m", "property": "orbital make-up of the electronic states", "method": {"name": "r²SCAN, with Löwdin's projections of the states", "program": "our DFT code", "known_error": "In our tests on 61 crystals, our DFT code and VASP agreed within 0.05 eV on a centre and 1 point on a share nine times in ten, but another choice of orbitals often changes a share by 10 to 60% of itself, and typically moves a centre by 0.1 eV, or by 0.3 for an early metal's d and 0.7 for a metal's p."}, "notes": ["Our DFT code projects the states on free atoms' orbitals, made orthogonal by Löwdin's method, and our own script averages over energy, so counts and shares are approximate.", "A shell's centre is the mean energy of the middle 80% of its filled states, over all its element's atoms, and its marks are the means around their 10% and 90% points. Its count includes its share of the bonds, so a formally empty shell has one too.", "Energies are from the Fermi level, and states are counted down to −17 eV. A shell may have gaps between its marks, so its centre is a mean and needn't be a level. Weight in a distant band can pull a mark far out, and the centre too.", "Densities of states are of both spins, and are converged to about 5%, except beside narrow peaks and in dips. Those at the Fermi level are averaged over about 0.1 eV, so beside a steep edge they take in its tail.", "The rest of the states lies in shells that aren't named, such as most elements' outer s, or in no orbital, as between the atoms. Most metals' empty p shells aren't projected on, so their neighbours' counts and shares take in part of that weight."], "values": {"filled_shells": {"Zr 4d": {"electrons_per_atom": 3.2, "centre_eV": -1.52, "lower_mark_eV": -2.8, "upper_mark_eV": -0.4}, "Ti 3d": {"electrons_per_atom": 2.9, "centre_eV": -1.24, "lower_mark_eV": -2.5, "upper_mark_eV": -0.3}}, "states_at_the_fermi_level_per_eV_per_atom": 0.94, "mean_states_per_eV_per_atom_in_ranges_from_the_fermi_level": {"−1.5 to 0 eV": 1.28, "−0.3 to 0 eV": 0.83, "0 to 0.3 eV": 0.93, "0 to 1.5 eV": 1.64}, "shares_at_the_fermi_level_percent": {"Ti 3d": 57, "Zr 4d": 31, "the rest": 11}, "states_at_the_fermi_level_per_eV_per_atom_of_its_element": {"Zr 4d": 0.68, "Ti 3d": 0.94}}, "structure": {"cell": {"a": 8.212, "c": 4.779}, "sites": [["Zr", "6h", 0.061, 0.2589, 0.25], ["Ti", "2c", "1/3", "2/3", 0.25], ["Ti", "6h", 0.5038, 0.3965, 0.25]], "relaxed_in": "r²SCAN", "starting_structure": "a calculated one from the Open Quantum Materials Database"}, "ground_state": {"method": "r²SCAN", "program": "our DFT code", "energy_above_hull_meV_per_atom": 55, "magnetic_order": "none"}, "notes_on_the_results": {"notes": ["Within 1.5 eV of the Fermi level the density of states, per eV and atom and averaged over about 0.1 eV, is highest (2.17) at +1.05 eV. Within 1.5 eV of the Fermi level it is lowest (0.49) at −0.30 eV."]}, "run_times": {"this_property": ["Our DFT code, r²SCAN single point with density of states (14 atoms, 200 k-points, 1,134-point k-mesh for the density of states): 43 s on 16 vCPUs (Intel Xeon)."]}}